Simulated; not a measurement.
{"material": "amorphous Zr₄₅Hf₃₄Y₂₁ oxynitride with 8% N", "nominal_atomic_percent": {"Hf": 12.05, "N": 5.17, "O": 59.4, "Y": 7.44, "Zr": 15.95}, "how_its_cells_were_made": "The learned potential PET-MAD-S 1.6 cooled 6 melts of about 100 atoms (starting temperature 4400 to 4500 K) at 96 to 290 K/ps, with its pressure corrected to DFT's, to 45% of their starting temperature, and then to 300 K in a few ps. VASP, in r²SCAN+rVV10 without spin, then relaxed each glass's atoms and volume at 0 K. Springs kept the hot anions from pairing. So fast a quench leaves more disorder than a real glass has, and the composition may really crystallise or unmix.", "cell": "Number 6 of 6. One cell's values scatter about the glass's.", "atoms_in_the_cell": {"Hf": 12, "N": 5, "O": 60, "Y": 9, "Zr": 15}, "structure": {"method": "A learned potential's quench, last relaxed in r²SCAN+rVV10 by our DFT code.", "cubic_cell_side_angstrom": 10.907, "positions_angstrom": {"Hf": [[10.89, 5.35, 8.35], [9.42, 1.0, 1.63], [6.62, 8.44, 5.14], [8.57, 0.51, 4.7], [2.63, 5.67, 5.91], [3.34, 2.67, 4.6], [1.82, 5.93, 2.6], [9.16, 2.74, 10.0], [5.76, 4.88, 6.89], [2.89, 10.82, 1.77], [5.2, 5.65, 3.79], [4.03, 3.5, 1.16]], "N": [[9.94, 10.7, 3.37], [4.76, 3.82, 10.15], [1.5, 9.83, 2.85], [8.45, 1.59, 8.51], [4.24, 4.47, 5.3]], "O": [[9.5, 9.18, 8.46], [1.65, 4.51, 7.3], [10.7, 1.55, 10.86], [7.3, 0.94, 6.3], [7.02, 10.46, 9.52], [10.2, 3.44, 7.82], [6.95, 9.66, 1.47], [8.33, 7.58, 5.75], [2.56, 7.63, 6.39], [4.12, 8.96, 9.46], [6.48, 7.59, 0.01], [9.25, 5.01, 4.0], [4.68, 0.17, 0.47], [4.75, 9.35, 5.77], [9.39, 6.15, 9.47], [7.63, 5.63, 1.29], [1.09, 2.43, 5.15], [2.65, 1.87, 0.75], [2.17, 2.78, 9.13], [9.32, 2.45, 5.15], [0.24, 4.79, 2.03], [5.7, 2.43, 1.61], [9.63, 10.5, 6.19], [1.22, 8.7, 8.93], [6.16, 2.99, 7.41], [3.93, 5.64, 7.62], [6.27, 7.39, 3.34], [4.81, 0.77, 8.54], [7.56, 4.02, 10.09], [9.18, 3.46, 1.35], [7.86, 4.93, 6.83], [1.5, 6.16, 9.37], [1.06, 0.53, 8.24], [2.37, 4.55, 0.45], [5.18, 5.11, 1.74], [6.66, 4.31, 3.9], [0.58, 7.37, 3.65], [4.25, 9.84, 2.83], [10.53, 6.71, 6.85], [2.63, 1.23, 3.3], [7.02, 10.19, 4.26], [7.99, 1.49, 0.26], [2.86, 3.98, 2.89], [3.29, 6.62, 3.88], [6.24, 6.24, 8.5], [1.77, 7.37, 1.22], [4.0, 6.43, 10.19], [1.63, 10.19, 5.57], [0.15, 2.11, 2.56], [1.01, 5.11, 4.65], [8.96, 8.05, 3.4], [7.91, 1.64, 2.98], [6.79, 8.91, 7.28], [4.98, 1.61, 4.41], [5.63, 6.68, 5.73], [9.87, 10.08, 0.84], [3.15, 1.92, 6.5], [10.75, 4.16, 10.28], [9.62, 7.39, 1.08], [2.02, 10.04, 0.04]], "Y": [[8.21, 7.15, 7.89], [6.24, 1.97, 9.68], [5.08, 0.69, 6.4], [0.45, 9.03, 6.99], [5.92, 0.4, 2.63], [4.61, 7.88, 7.57], [2.99, 8.84, 4.41], [3.01, 0.71, 9.6], [10.88, 10.28, 9.88]], "Zr": [[9.55, 5.49, 0.55], [0.88, 0.43, 4.11], [5.8, 9.53, 10.61], [0.95, 3.1, 0.82], [2.45, 7.85, 10.28], [10.63, 8.89, 2.37], [3.03, 4.71, 9.28], [8.24, 2.91, 6.88], [7.26, 3.6, 2.19], [8.14, 10.55, 7.79], [5.98, 5.58, 10.48], [7.6, 7.78, 1.82], [9.85, 6.68, 4.75], [10.67, 3.61, 3.96], [1.28, 2.33, 7.32]]}}, "density": {"method": "The volume that VASP's r²SCAN+rVV10 gave after the learned potential's quench.", "known_error": "It was 4% from the measured density (root mean square) in 45 oxide glasses and dense films.", "g_per_cm3": 6.83}, "thermal_conductivity": {"method": "Calculated by the harmonic theory of Allen and Feldman, in r²SCAN+rVV10 without spin, by our plane-wave PAW DFT code. That relaxed the cell's atoms again at its volume, to 0.003 eV/Å, and found its force constants by perturbation theory, at 500 eV and Γ. They were interpolated to 4×4×4 wavevectors, with the long-ranged forces of the Born charges. A mode's diffusivity sums its couplings to the others by the heat flux, and we gave that sum's delta function a Gaussian's standard deviation of 1.1 meV, which is four spacings of the lower half of the modes. The modes have Bose–Einstein statistics, and the structure is frozen at every temperature. Anharmonicity, the long free paths of sound waves, any electrons' heat and a film's interfaces are left out.", "known_error": "It usually reads low, and it failed its check on films. For about 55 bulk oxide glasses at room temperature, it gave a median 0.8 of the measured value, and 0.65 to 1.1 for eight in ten. About a quarter of those were measured as diffusivities, which we multiplied by our own heat capacities. For 19 oxide and nitride films the median was 0.8 too, but that range was 0.5 to 1.6, and it predicted the changes between one laboratory's films no better than assuming none. In–Zn and In–Ga–Zn oxides read 0.45 to 0.75, and no oxide of Hf or Zr could be checked. Other temperatures are nearly unchecked, and the cold values can be much lower still, as Si₃N₄'s was at 100 K.", "at_300_k_w_per_m_k": 0.902, "along_x_y_and_z_at_300_k_w_per_m_k": [0.904, 0.887, 0.913], "by_temperature_w_per_m_k": {"100 K": 0.452, "150 K": 0.628, "200 K": 0.753, "250 K": 0.841, "300 K": 0.902, "400 K": 0.976, "500 K": 1.02, "600 K": 1.04}}, "dielectric_response": {"method": "Perturbation theory in r²SCAN+rVV10 by our DFT code, on a shifted 2×2×2 mesh, with the ions' part from the harmonic modes at Γ. One soft mode can dominate that part in a cell.", "known_error": "These weren't themselves checked against measurements. In 356 oxide cells both constants were a median 2% above those of a method in VASP, whose static constant erred by about 25% against measured oxides. That one was 1.6 to 1.8 times too high for five of nine films with much La or Zr, and only 0.4 to 0.6 of the four highest measured constants, those of Nb₂O₅, SrTa₂O₆, LaLuO₃ and a bismuth borate.", "electronic_dielectric_constant": 4.65, "static_dielectric_constant": 22.1, "mean_born_charges_e": {"Hf": 4.88, "N": -3.16, "O": -2.55, "Y": 3.96, "Zr": 4.99}}, "notes_on_the_results": {"remarks": ["1 of the 6 melts showed Bragg peaks at first, and ended amorphous only when cooled again, faster."]}, "run_times": ["r²SCAN+rVV10 relaxation, perturbation theory with a field and Allen–Feldman sums in our DFT code (101 atoms): 697 s on 16 vCPUs (AMD EPYC)."]}